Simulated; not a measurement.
{"material": "amorphous SiO₂/largely crystalline HfO₂ with an oxide layer of 75% Sn and 25% Sc", "family": "dipole layers between amorphous silica and largely crystalline hafnia", "design": {"dopant": "Sc", "codopant": "Sn", "share": 75}, "added_cations_1e14_per_cm2": {"Sc": 1.81, "Sn": 5.44}, "method": "Learned potentials made this structure. NEP89 quenched the two films, and PET-MAD relaxed them, and then, with every mass set to 25 u, melted the middle of the stack at 5000 K, held it at 3200 K for 4.5 ps, cooled it to 1400 K in 9 ps and then to 100 K, and relaxed it. r²SCAN at 500 eV (PAW, Γ point, dipole correction) then relaxed it for up to 12 steps, towards 0.12 eV/Å. Atoms tagged 0 stayed where the potentials put them, and those tagged 2 moved as one body. The undoped stacks' and crystalline oxides' values were calculated beforehand in the DFT code, with the same PAW files. A threshold shift is the vacuum step of a blank, which is the same stack with a layer of HfO₂, less this stack's.", "check_against_measurements": "This method missed its check: for six elements, differences between mean shifts were 0.32 V off, where 0.25 was allowed and predicting no change gives 0.44. That supports a large change's direction, and not its size. The other quantities are unchecked. Measured with Sc alone, in other stacks: −0.05 V for a whole film of its oxide, with fixed charge taken out (Adachi et al., ECS Transactions 11(4), 157, 2007). No measured shift was compared for Sn.", "limits": "There is no silicon channel, gate metal or fixed charge, and the layer was put at the interface by hand. The potentials have no explicit long-range electrostatics. PET-MAD's energies favour large dipoles more than r²SCAN's do, so it probably exaggerates differences between layers. The slab's free faces can set its gap. The melt's height is fixed by an assumed volume for each oxide, which the added thickness mostly repeats.", "note": "This is one small glass. Its step scatters from glass to glass by 0.6 to 1.2 V, depending on the layer, so only the mean of many is a prediction. A state's shares are as the DFT code divides it among the atoms, and another division would give other shares.", "zero_of_the_shifts": "The blank only adds HfO₂ to HfO₂, which should shift nothing, yet its vacuum step lies 0.26 ± 0.05 V from that of the stack with no layer, for an unknown cause. So the zero of these shifts is unsure by about that much, and those from the blank were mostly more negative than the measured ones. This layer's mean shift is negative from the blank and positive from the stack with no layer, so the calculation doesn't show which way it moves a threshold.", "threshold_shift_of_all_cells_V": {"mean": -0.063, "standard_error": 0.071, "cells": 120, "mean_from_the_stack_with_no_layer": 0.221}, "r2SCAN": {"vacuum_step_hafnia_less_silica_eV": -0.956, "slab_gap_eV": 1.864, "highest_filled_state_shares": {"Si": 0.0, "O": 0.95, "Hf": 0.04, "Sc": 0.0, "Sn": 0.0}, "lowest_empty_state_shares": {"Si": 0.03, "O": 0.52, "Hf": 0.02, "Sc": 0.01, "Sn": 0.43}, "threshold_shift_V": -1.349, "largest_force_left_eV_per_angstrom": 0.068, "dopants": {"Sc": {"effective_coordination_number": 4.91, "oxygen_bond_angstrom": 2.062, "share_of_its_oxygens_on_Si": 0.44, "share_of_its_oxygens_on_Hf": 0.44}, "Sn": {"effective_coordination_number": 5.01, "oxygen_bond_angstrom": 2.048, "share_of_its_oxygens_on_Si": 0.36, "share_of_its_oxygens_on_Hf": 0.55}}, "Si_O_Si_bridges": 41, "oxygens_on_one_Si": 14, "O_O_bonds": 0}, "structure_from_the_learned_potentials": {"cell_angstrom": [10.5, 10.5, 29.0], "elements": "Si O Si Si Si O O Si O O Si O O O O O Si O Si O O O O Si O Si Si O O O O Si O O O Si Si Si O O O Si Si Si Si O Si O O O O O O Si O O Si O O O O O O O O O Si O O Si O O Hf Hf O O O O Hf O Hf O O O O O O O Hf O O O O Hf Hf O O O Hf Hf O O Hf Hf O O O Hf O O O O O O O Hf Hf O Hf O O O O O O O O Hf O Hf O Hf Hf O O Hf O Hf O Hf O Hf Hf O O O O Sc O Sn Sc O O O O Sn O Sn O O O Sn Sn O O Sn O", "tags": "00010100000110000111010101100011010000111011011010101100001101001110101121222121112211121121222212212221221122112221221111221112121121122122111111111111111111111111111", "positions_angstrom": [[4.517, 4.554, 6.097], [3.075, 4.313, 6.79], [4.161, 9.939, 6.114], [6.111, 6.14, 13.38], [8.043, 7.101, 6.18], [4.179, 0.961, 10.139], [4.951, 3.144, 5.44], [3.866, 0.668, 8.595], [1.1, 3.578, 8.457], [8.564, 9.489, 8.546], [5.426, 1.963, 6.457], [0.069, 4.104, 16.31], [3.49, 2.964, 11.906], [9.339, 2.092, 8.185], [1.422, 2.11, 6.35], [8.844, 5.83, 5.583], [1.598, 0.598, 6.93], [5.191, 9.431, 14.22], [4.652, 2.193, 11.091], [7.326, 10.062, 11.09], [9.036, 8.365, 6.242], [5.519, 3.386, 10.36], [6.899, 2.22, 7.023], [0.507, 3.392, 12.938], [2.257, 0.732, 8.409], [5.166, 4.966, 10.551], [8.71, 9.59, 10.24], [7.51, 6.721, 7.677], [4.508, 1.939, 7.811], [8.569, 0.456, 6.288], [3.447, 2.954, 16.601], [3.875, 9.69, 15.108], [5.689, 4.797, 7.204], [5.554, 1.395, 12.149], [2.621, 10.382, 5.895], [6.006, 6.187, 7.976], [9.541, 4.578, 6.299], [8.461, 1.982, 6.804], [3.547, 5.087, 10.442], [5.857, 5.99, 9.542], [9.212, 8.227, 11.026], [9.264, 9.726, 7.078], [2.781, 4.436, 11.732], [4.454, 1.651, 16.437], [1.624, 3.633, 6.904], [2.598, 9.16, 14.2], [7.031, 0.8, 12.127], [5.227, 0.574, 5.642], [5.685, 5.505, 11.988], [0.638, 4.596, 6.039], [1.211, 4.188, 11.675], [5.017, 7.252, 7.255], [3.572, 0.765, 15.372], [7.207, 1.323, 15.235], [9.304, 4.631, 7.932], [4.519, 5.859, 5.106], [5.155, 7.275, 5.629], [0.322, 10.137, 7.123], [4.905, 6.7, 14.358], [5.814, 2.049, 15.627], [6.736, 7.377, 5.245], [9.674, 4.193, 13.287], [4.384, 8.617, 5.208], [4.37, 9.854, 7.754], [0.81, 7.782, 13.414], [8.058, 1.971, 11.784], [9.559, 1.82, 11.204], [8.979, 3.137, 5.782], [4.684, 0.633, 17.702], [10.008, 3.449, 8.817], [2.976, 5.552, 12.875], [9.717, 3.205, 10.356], [3.674, 2.942, 22.374], [1.946, 6.489, 19.805], [8.917, 1.531, 21.889], [3.676, 1.569, 23.848], [1.927, 4.06, 22.072], [0.16, 0.147, 20.045], [0.175, 2.945, 22.369], [8.89, 2.918, 18.384], [5.322, 1.362, 19.705], [2.021, 6.209, 15.621], [5.423, 1.531, 21.888], [3.672, 6.829, 23.819], [1.356, 2.415, 18.005], [1.876, 10.38, 18.16], [9.133, 0.061, 18.082], [1.929, 9.316, 22.06], [5.5, 6.83, 19.741], [5.46, 2.91, 18.305], [7.175, 4.39, 23.892], [1.965, 5.018, 18.282], [3.671, 4.387, 23.894], [0.178, 8.2, 22.34], [5.423, 5.538, 23.458], [8.923, 4.057, 22.077], [7.055, 7.857, 16.237], [3.68, 9.626, 23.878], [8.927, 0.275, 23.466], [0.196, 9.219, 18.503], [5.422, 4.057, 22.082], [0.177, 4.39, 23.887], [7.177, 8.196, 22.344], [3.753, 4.141, 18.528], [0.174, 6.829, 23.812], [5.42, 6.784, 21.866], [3.532, 2.732, 20.038], [8.98, 6.702, 19.772], [5.432, 9.314, 22.063], [1.927, 6.789, 21.862], [5.221, 5.544, 17.92], [0.165, 5.378, 20.158], [7.172, 1.572, 23.849], [0.179, 9.627, 23.878], [0.176, 1.571, 23.839], [8.914, 1.321, 19.7], [3.679, 8.197, 22.342], [7.172, 6.83, 23.82], [7.157, 3.936, 18.482], [3.719, 7.952, 20.167], [3.798, 5.47, 20.024], [8.858, 8.116, 18.347], [8.919, 6.786, 21.863], [7.181, 9.626, 23.883], [7.14, 2.617, 20.25], [9.785, 5.854, 17.951], [6.993, 0.239, 19.393], [1.926, 5.538, 23.451], [0.589, 0.77, 15.454], [7.172, 2.943, 22.375], [0.191, 2.668, 20.229], [2.815, 7.001, 14.11], [8.924, 5.537, 23.453], [1.939, 7.853, 18.354], [7.212, 7.876, 20.311], [5.43, 0.275, 23.467], [1.93, 1.533, 21.887], [0.153, 4.022, 18.595], [8.927, 9.314, 22.061], [1.93, 0.275, 23.464], [3.679, 0.158, 19.973], [1.849, 1.254, 19.709], [3.559, 9.206, 18.414], [5.563, 8.426, 18.418], [9.711, 0.371, 10.479], [0.232, 8.417, 16.394], [0.181, 7.956, 20.193], [8.648, 4.266, 14.984], [9.097, 9.165, 14.012], [0.56, 9.475, 14.74], [6.165, 6.072, 16.187], [3.801, 8.772, 16.413], [7.229, 0.47, 13.743], [9.312, 6.369, 14.744], [7.548, 4.781, 16.738], [7.088, 8.99, 14.61], [1.609, 3.227, 14.113], [0.159, 6.349, 16.244], [8.395, 2.328, 15.228], [7.255, 10.428, 16.122], [0.154, 1.882, 12.381], [9.363, 7.455, 12.954], [1.413, 2.525, 15.942], [7.271, 5.478, 19.681], [7.186, 7.432, 13.156], [7.35, 9.341, 17.949], [6.812, 5.096, 14.362]]}, "structure_after_r2SCAN": {"cell_angstrom": [10.5, 10.5, 29.0], "elements": "Si O Si Si Si O O Si O O Si O O O O O Si O Si O O O O Si O Si Si O O O O Si O O O Si Si Si O O O Si Si Si Si O Si O O O O O O Si O O Si O O O O O O O O O Si O O Si O O Hf Hf O O O O Hf O Hf O O O O O O O Hf O O O O Hf Hf O O O Hf Hf O O Hf Hf O O O Hf O O O O O O O Hf Hf O Hf O O O O O O O O Hf O Hf O Hf Hf O O Hf O Hf O Hf O Hf Hf O O O O Sc O Sn Sc O O O O Sn O Sn O O O Sn Sn O O Sn O", "tags": "00010100000110000111010101100011010000111011011010101100001101001110101121222121112211121121222212212221221122112221221111221112121121122122111111111111111111111111111", "positions_angstrom": [[4.517, 4.554, 6.097], [3.075, 4.313, 6.79], [4.161, 9.939, 6.114], [6.217, 6.13, 13.328], [8.043, 7.101, 6.18], [4.193, 0.966, 10.135], [4.951, 3.144, 5.44], [3.866, 0.668, 8.595], [1.1, 3.578, 8.457], [8.564, 9.489, 8.546], [5.426, 1.963, 6.457], [0.19, 4.164, 16.23], [3.594, 3.006, 11.907], [9.339, 2.092, 8.185], [1.422, 2.11, 6.35], [8.844, 5.83, 5.583], [1.598, 0.598, 6.93], [5.274, 9.403, 14.112], [4.713, 2.197, 11.07], [7.386, 10.057, 11.091], [9.036, 8.365, 6.242], [5.584, 3.365, 10.304], [6.899, 2.22, 7.023], [0.614, 3.359, 12.89], [2.257, 0.732, 8.409], [5.228, 4.942, 10.529], [8.756, 9.592, 10.227], [7.51, 6.721, 7.677], [4.508, 1.939, 7.811], [8.569, 0.456, 6.288], [3.55, 3.012, 16.512], [3.975, 9.75, 15.002], [5.689, 4.797, 7.204], [5.624, 1.395, 12.114], [2.621, 10.382, 5.895], [6.006, 6.187, 7.976], [9.541, 4.578, 6.299], [8.461, 1.982, 6.804], [3.614, 5.074, 10.391], [5.906, 5.994, 9.54], [9.284, 8.236, 11.0], [9.264, 9.726, 7.078], [2.848, 4.459, 11.696], [4.564, 1.716, 16.359], [1.624, 3.633, 6.904], [2.69, 9.24, 14.1], [7.097, 0.802, 12.115], [5.227, 0.574, 5.642], [5.756, 5.457, 11.965], [0.638, 4.596, 6.039], [1.292, 4.153, 11.614], [5.017, 7.252, 7.255], [3.73, 0.83, 15.257], [7.315, 1.339, 15.215], [9.304, 4.631, 7.932], [4.519, 5.859, 5.106], [5.155, 7.275, 5.629], [0.322, 10.137, 7.123], [5.001, 6.676, 14.297], [5.946, 2.116, 15.59], [6.736, 7.377, 5.245], [9.776, 4.128, 13.26], [4.384, 8.617, 5.208], [4.37, 9.854, 7.754], [0.891, 7.865, 13.324], [8.142, 1.959, 11.795], [9.632, 1.806, 11.195], [8.979, 3.137, 5.782], [4.759, 0.707, 17.63], [10.008, 3.449, 8.817], [2.996, 5.631, 12.787], [9.75, 3.2, 10.356], [3.768, 3.028, 22.286], [2.037, 6.564, 19.721], [9.012, 1.617, 21.8], [3.77, 1.656, 23.76], [2.021, 4.146, 21.984], [0.254, 0.221, 19.961], [0.27, 3.031, 22.281], [8.982, 3.01, 18.317], [5.404, 1.436, 19.637], [2.12, 6.29, 15.525], [5.517, 1.617, 21.8], [3.766, 6.916, 23.731], [1.45, 2.476, 17.921], [1.971, 10.454, 18.084], [9.208, 0.142, 18.021], [2.023, 9.403, 21.972], [5.596, 6.908, 19.66], [5.549, 2.977, 18.23], [7.269, 4.476, 23.804], [2.069, 5.084, 18.214], [3.765, 4.474, 23.806], [0.272, 8.286, 22.252], [5.517, 5.624, 23.37], [9.017, 4.143, 21.989], [7.157, 7.854, 16.168], [3.775, 9.712, 23.79], [9.022, 0.361, 23.378], [0.29, 9.305, 18.426], [5.517, 4.144, 21.994], [0.271, 4.476, 23.799], [7.272, 8.282, 22.256], [3.855, 4.219, 18.466], [0.268, 6.916, 23.724], [5.514, 6.871, 21.778], [3.624, 2.807, 19.96], [9.082, 6.775, 19.692], [5.526, 9.4, 21.975], [2.021, 6.876, 21.774], [5.343, 5.595, 17.862], [0.248, 5.448, 20.074], [7.266, 1.658, 23.761], [0.273, 9.714, 23.79], [0.271, 1.657, 23.751], [9.015, 1.414, 19.627], [3.773, 8.283, 22.254], [7.266, 6.916, 23.732], [7.24, 4.007, 18.429], [3.808, 8.025, 20.068], [3.902, 5.544, 19.948], [8.959, 8.185, 18.25], [9.013, 6.872, 21.774], [7.276, 9.713, 23.795], [7.233, 2.7, 20.165], [9.908, 5.938, 17.859], [7.078, 0.319, 19.337], [2.02, 5.624, 23.362], [0.703, 0.823, 15.384], [7.266, 3.03, 22.287], [0.295, 2.744, 20.139], [2.922, 7.083, 14.026], [9.018, 5.624, 23.365], [2.025, 7.918, 18.256], [7.308, 7.976, 20.202], [5.524, 0.362, 23.379], [2.025, 1.62, 21.798], [0.252, 4.093, 18.505], [9.021, 9.401, 21.973], [2.024, 0.362, 23.376], [3.774, 0.224, 19.896], [1.946, 1.322, 19.64], [3.641, 9.276, 18.327], [5.649, 8.501, 18.326], [9.759, 0.369, 10.446], [0.329, 8.491, 16.292], [0.278, 8.031, 20.096], [8.765, 4.267, 14.958], [9.166, 9.198, 13.969], [0.66, 9.547, 14.642], [6.259, 6.079, 16.113], [3.878, 8.849, 16.316], [7.293, 0.487, 13.728], [9.443, 6.374, 14.636], [7.668, 4.828, 16.679], [7.162, 8.995, 14.569], [1.742, 3.225, 14.043], [0.267, 6.426, 16.158], [8.524, 2.318, 15.213], [7.301, 10.439, 16.091], [0.268, 1.846, 12.332], [9.451, 7.503, 12.907], [1.527, 2.575, 15.882], [7.378, 5.563, 19.603], [7.28, 7.429, 13.095], [7.44, 9.402, 17.929], [6.943, 5.094, 14.299]]}, "run_times": ["melt and quench of 2 cells with the learned potential PET-MAD, 64 runs (167 atoms): 2,119 to 5,516 s each on 4 vCPUs (AMD EPYC, Intel Xeon).", "r²SCAN relaxation, 127 runs (167 atoms): 116 to 1,240 s each on 16 vCPUs (AMD EPYC, Intel Xeon).", "HSE06 single point, 4 runs (167 atoms): 439 to 842 s each on 16 vCPUs (AMD EPYC, Intel Xeon)."]}